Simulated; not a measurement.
{"formula": "CoRhPd4", "space_group": "C2/m", "property": "Bader charges", "method": {"name": "r²SCAN, with Bader's analysis of the density", "program": "our DFT code", "known_error": "In our tests on over 100 crystals, our DFT code's and VASP's mean charges of an element differed by 0.01 e in the median, and by about 0.3 e at most, in perchlorates, where our DFT code's match a calculation with all the electrons."}, "notes": ["Sites are numbered by element in the order of the structure's list, and are given only where an element's atoms differ by 0.05 e or more.", "A Bader charge is not an oxidation state: in a salt it's usually smaller, and in an alloy it also counts how the atoms share the space.", "Our own script averages the atoms' charges, and gives any maximum of the density on a bond between two like atoms of a non-metal or metalloid to those atoms.", "Electrons between the atoms, as in an electride, count as an atom's unless the density has a maximum there.", "The remaining notes are on the crystal's structure and ground state.", "r²SCAN puts the magnetic metals Cr, Fe and Co too low in energy beside many of their compounds, so one that has been made can seem unstable, most of all where that element is among its competing phases.", "r²SCAN can give a metal moments that are too large, or that the real one lacks, and can choose the wrong order."], "caution": "The crystal's structure or ground state is in some doubt; see the notes after the results.", "values": {"mean_charges_e": {"Co": 0.44, "Rh": 0.09, "Pd": -0.13}, "charges_of_unlike_sites_e": {"Pd1": -0.13, "Pd2": -0.08, "Pd3": -0.14, "Pd4": -0.18}, "mean_basin_volumes_Å3": {"Co": 11.3, "Rh": 14.7, "Pd": 15.0}}, "structure": {"cell": {"a": 14.115, "b": 2.726, "c": 10.118, "beta": 118.23}, "sites": [["Co", "4i", 0.2387, 0, 0.3857], ["Rh", "4i", 0.0697, 0, 0.874], ["Pd", "4i", 0.1024, 0, 0.623], ["Pd", "4i", 0.2643, 0, 0.1273], ["Pd", "4i", 0.4012, 0, 0.8699], ["Pd", "4i", 0.4254, 0, 0.6255]], "relaxed_in": "r²SCAN", "starting_structure": "a calculated one from the Alexandria database"}, "ground_state": {"method": "r²SCAN", "program": "our DFT code", "energy_above_hull_meV_per_atom": 79, "magnetic_order": "ferromagnetic"}, "notes_on_the_results": {"notes": ["The remaining notes are on the crystal's structure and ground state.", "The ground state leaves out spin–orbit coupling, which is strong on Rh, and can change or remove the moments, and with them the order and any gap."]}, "run_times": {"this_property": ["Our DFT code, r²SCAN single point with Bader charges (12 atoms, 500 k-points, spin-polarised): 3.0 min on 16 vCPUs (Intel Xeon)."]}}